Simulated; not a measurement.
{"formula": "NiPtIrO6", "space_group": "P-31c", "property": "a calculation that gave no result", "of": {"calculation": "magnetocrystalline anisotropy", "settings": {"functional": "r2SCAN", "self-consistent": false}}, "method": {"name": "magnetocrystalline anisotropy, for the crystal as relaxed in r²SCAN+U (U = 2.4 eV on Ni)", "program": "dft"}, "notes": ["The remaining notes are on the crystal's structure and ground state.", "The magnetic orders were compared without spin–orbit coupling, which is strong on Ir, and can change which is lowest.", "r²SCAN+U can choose the wrong magnetic order, or give one to a crystal that really has none."], "caution": "The crystal's structure or ground state is in some doubt; see the notes after the results.", "structure": {"cell": {"a": 5.092, "c": 8.625}, "sites": [["Ni", "2b", 0, 0, 0], ["Pt", "2c", "1/3", "2/3", 0.25], ["Ir", "2d", "2/3", "1/3", 0.25], ["O", "12i", 0.008, 0.3525, 0.6277]], "relaxed_in": "r²SCAN+U (U = 2.4 eV on Ni)", "starting_structure": "a calculated one from the Alexandria database"}, "ground_state": {"method": "r²SCAN+U", "program": "dft", "energy_above_hull_meV_per_atom": 91, "magnetic_order": "ferrimagnetic", "kind_of_order_is_decided_in_this_method": false}, "notes_on_the_results": {"notes": ["The anisotropy is not settled, since the spins' response to spin–orbit coupling comes out unstable. An unstable response may be the method's fault, or the calculated collinear order may be no minimum.", "The remaining notes are on the crystal's structure and ground state.", "The magnetic order is undecided, since the lowest states are too close to rank with confidence.", "The gap depends on the order: in r²SCAN+U and on the same k-points, another state, with opposed spins and no net moment, has a gap of 0.28 eV.", "The Ni and Ir ions lie on a symmetry axis and, by a rough count from the net moment, may have their d level partly filled, and no run started from a Jahn–Teller distortion that alternates from ion to ion. So r²SCAN+U could have missed a gap that needs such a distortion, or an order of the orbitals or charges.", "The crystal comes out as a metal with its U, which suits insulators: a U favours moments, and an order of charges or orbitals that would open a gap can be missed.", "Spin–orbit coupling takes the ground state's density of states at the Fermi level from 0.13 to 0.25 per eV per atom."]}, "run_times": {"this_calculation": ["r²SCAN single point with force-theorem magnetic anisotropy, stopped by an error, 3 runs (18 atoms, 320 k-points, spin-polarised): 49 s to 1.7 min each on 16 vCPUs (AMD EPYC), summing to 3.4 min."]}}